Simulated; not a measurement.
{"conductor": "TiSi2 (C49)", "space_group": "Cmcm (63)", "shape": "a free-standing (110) film with both faces ending in Si that, as cut, lies 0.40 Å above the next layer, of Si", "atoms_in_the_bare_cut's_repeat": "Ti10Si22", "nominal_thickness_nm_at_r²SCAN's_lattice": 1.82, "series": ["The (110) films of TiSi2 (C49) with both faces ending in Si that, as cut, lies 0.40 Å above the next layer, of Si", "Conductors' bare films of about 1.8 nm in thickness"], "about": "The ballistic conductance counts the channels that are open along the current, with the atoms at rest. It's the most that this perfect periodic structure could pass, with ideal contacts, and isn't a resistivity: a real line conducts far less once it's longer than a mean free path, and roughness can scatter its surface's states most.", "method": "Plane-wave PAW DFT in VASP, in r²SCAN, PBEsol and RPBE, at 450 eV, with the datasets Si and Ti_pv, about 15 Å of vacuum and no dipole correction. The structure is r²SCAN's, and in PBEsol and RPBE it's scaled evenly to that method's own bulk volume, without being relaxed again. The self-consistent run, which gives the work function, has a Gaussian smearing of 0.06 eV, and k-points that span 60 Å or more. In its fixed potential we took the bands and their slopes at 91 k-points in r²SCAN. Our own script then continued each level linearly across its cell of that mesh, found the chemical potential at 300 K, and averaged the number of open channels over the electrons' energies. The bulk's values are calculated likewise, along the same direction. The nominal thickness is that of a layer that holds the conductor's atoms at the bulk's mean volume for an atom. The excess energy is at 0 K, over as much of the bulk crystal as its atoms make, with the rest as diamond Si. That is a lower bound, as the conductor may form a richer compound before it can stand beside that element. 1 fΩ m² is 10⁻¹⁵ Ω m², and one quantum is 77.5 µS.", "structure_found_by": "It's a flat cut through the crystal. It keeps r²SCAN's bulk lattice along its plane, in the shortest repeat. PBEsol relaxed all its atoms, both as cut and from a shaken start with no symmetry. The shaken one ended no lower, to within 9 meV, so r²SCAN then relaxed the other. Longer repeats and other packings weren't searched, so it needn't be the lowest form, and a real film might reconstruct or break up. r²SCAN's relaxation has 0.1 eV of smearing, and k-points that span 40 Å or more. With those it also tried a start with parallel moments and one with mixed signs. No moment of 0.1 μB stayed that lowers the cell by 3 meV, so the final runs start with no spin.", "tests": "Our sums gave free electrons' exact conductance within 1% in one, two and three dimensions, but they can miscount at a node or a small gap, usually upwards, unless the mesh there is very fine. Several metals' bulk conductances are within about 1% of those that a second code, our DFT code, gave by another method, and CoSi's and CuAl2's within 3%. A finer mesh moved most tested bulks' by at most about 1%. In seven films, of Cu, Ru, Mo, NiAl, MoP, CoSi and NbAs, a cutoff of 600 eV, 5 Å more vacuum, denser k-points or a finer mesh for the bands moved r²SCAN's conductance by at most 1.1%, its excess energy by 0.4% and its work function by 0.03 eV (0.7%). ", "lab_check": "The conductance hasn't been checked against measurements. The work functions missed our check, on 24 clean faces of ten elements, in films of 1.5 nm or more, against Derry, Kern and Worth's recommended values (as arXiv:1902.07811 quotes them). On average r²SCAN's were 0.28 eV (5.9%) off, PBEsol's 0.20 eV (4.2%) and RPBE's 0.41 eV (8.7%), mostly too low, where our mark was 5%. Their changes between faces were 38 to 43% off, against a mark of 35%, though about 89% had the right sign.", "results": {"r²SCAN": {"ballistic_conductance_along": {"[001]": {"in_quanta_of_2e2_over_h_per_nm_of_width": 6.49, "per_area_of_the_cross_section_per_fOhm_m2": 0.276, "the_bulk's_per_fOhm_m2": 0.375, "over_the_bulk's": 0.737, "quanta_with_the_chemical_potential_shifted_by_eV": {"-0.2": 5.71, "-0.1": 5.71, "+0.1": 6.95, "+0.2": 7.5}, "conductivity_over_the_bulk's_if_all_states_had_one_lifetime": 0.4}, "[1-10]": {"in_quanta_of_2e2_over_h_per_nm_of_width": 4.67, "per_area_of_the_cross_section_per_fOhm_m2": 0.199, "the_bulk's_per_fOhm_m2": 0.238, "over_the_bulk's": 0.836, "quanta_with_the_chemical_potential_shifted_by_eV": {"-0.2": 3.56, "-0.1": 3.52, "+0.1": 5.4, "+0.2": 5.88}, "conductivity_over_the_bulk's_if_all_states_had_one_lifetime": 0.572}}, "density_of_states_at_the_chemical_potential_per_eV_and_atom_of_the_conductor": 0.311, "the_bulk's_density_of_states": 0.249, "work_function_eV": 5.0, "excess_energy_eV_per_atom": 0.181, "excess_energy_per_nominal_surface_J_m2": 1.86}, "PBEsol": {"lengths_scaled_by": 0.994, "ballistic_conductance_along": {"[001]": {"in_quanta_of_2e2_over_h_per_nm_of_width": 6.27, "per_area_of_the_cross_section_per_fOhm_m2": 0.268, "the_bulk's_per_fOhm_m2": 0.383, "over_the_bulk's": 0.7, "quanta_with_the_chemical_potential_shifted_by_eV": {"-0.2": 5.31, "-0.1": 5.44, "+0.1": 6.99, "+0.2": 6.91}, "conductivity_over_the_bulk's_if_all_states_had_one_lifetime": 0.392}, "[1-10]": {"in_quanta_of_2e2_over_h_per_nm_of_width": 4.65, "per_area_of_the_cross_section_per_fOhm_m2": 0.199, "the_bulk's_per_fOhm_m2": 0.252, "over_the_bulk's": 0.791, "quanta_with_the_chemical_potential_shifted_by_eV": {"-0.2": 3.47, "-0.1": 3.58, "+0.1": 5.72, "+0.2": 6.09}, "conductivity_over_the_bulk's_if_all_states_had_one_lifetime": 0.51}}, "density_of_states_at_the_chemical_potential_per_eV_and_atom_of_the_conductor": 0.33, "the_bulk's_density_of_states": 0.263, "work_function_eV": 4.95, "excess_energy_eV_per_atom": 0.179, "excess_energy_per_nominal_surface_J_m2": 1.87}, "RPBE": {"lengths_scaled_by": 1.0098, "ballistic_conductance_along": {"[001]": {"in_quanta_of_2e2_over_h_per_nm_of_width": 6.27, "per_area_of_the_cross_section_per_fOhm_m2": 0.264, "the_bulk's_per_fOhm_m2": 0.366, "over_the_bulk's": 0.722, "quanta_with_the_chemical_potential_shifted_by_eV": {"-0.2": 5.6, "-0.1": 5.7, "+0.1": 6.82, "+0.2": 7.13}, "conductivity_over_the_bulk's_if_all_states_had_one_lifetime": 0.399}, "[1-10]": {"in_quanta_of_2e2_over_h_per_nm_of_width": 4.66, "per_area_of_the_cross_section_per_fOhm_m2": 0.197, "the_bulk's_per_fOhm_m2": 0.238, "over_the_bulk's": 0.826, "quanta_with_the_chemical_potential_shifted_by_eV": {"-0.2": 3.7, "-0.1": 3.81, "+0.1": 5.47, "+0.2": 5.7}, "conductivity_over_the_bulk's_if_all_states_had_one_lifetime": 0.564}}, "density_of_states_at_the_chemical_potential_per_eV_and_atom_of_the_conductor": 0.34, "the_bulk's_density_of_states": 0.27, "work_function_eV": 4.85, "excess_energy_eV_per_atom": 0.152, "excess_energy_per_nominal_surface_J_m2": 1.54}}, "agreement_on_the_conductance_per_area": {"[001]": {"range_across_methods_as_percent_of_their_mean": 4, "it_is": "below the bulk's in every method"}, "[1-10]": {"range_across_methods_as_percent_of_their_mean": 1, "it_is": "below the bulk's in every method"}}, "inside_the_film": {"about": "In r²SCAN. The shares of the conductance along [001] weigh each state by its projections on the atoms' spheres, which favour d orbitals.", "layers": 32, "spacings_of_the_top_layers_in_the_bulk_and_here_A": [[0.398, 0.299], [0.656, 0.779], [0.5, 0.491]], "percent_of_the_conductance_by_layer_from_the_top": [["Si", 3.6], ["Si", 1.9], ["Si", 2.9], ["Ti", 10.4], ["Ti", 8.1], ["Si", 0.8], ["Si", 0.6], ["Si", 0.4], ["Si", 0.9], ["Ti", 6.4], ["Ti", 5.6], ["Si", 0.6], ["Si", 0.5], ["Si", 0.5], ["Si", 0.7], ["Ti", 6.1], ["Ti", 6.1], ["Si", 0.7], ["Si", 0.5], ["Si", 0.5], ["Si", 0.6], ["Ti", 5.6], ["Ti", 6.4], ["Si", 0.9], ["Si", 0.4], ["Si", 0.6], ["Si", 0.8], ["Ti", 8.1], ["Ti", 10.4], ["Si", 2.9], ["Si", 1.9], ["Si", 3.6]]}, "structure_in_r²SCAN": {"repeat_A": [[3.5662, 0.0, 0.0], [0.0, 6.9892, 0.0]], "currents'_directions": {"[001]": [1.0, 0.0, 0.0], "[1-10]": [0.0, 1.0, 0.0]}, "atoms_A": [["Si", 2.675, 3.477, 7.481], ["Si", 0.892, 2.0, 7.78], ["Si", 2.675, -0.214, 8.559], ["Ti", 0.892, 4.755, 9.05], ["Ti", 2.675, 2.118, 9.838], ["Si", 0.892, 0.175, 10.205], ["Si", 2.675, 4.717, 10.877], ["Si", 0.892, 3.183, 11.319], ["Si", 2.675, 0.596, 11.975], ["Ti", 0.892, 5.669, 12.496], ["Ti", 2.675, 2.978, 13.182], ["Si", 0.892, 1.054, 13.673], ["Si", 2.675, 5.526, 14.346], ["Si", 0.892, 4.009, 14.744], ["Si", 2.675, 1.487, 15.394], ["Ti", 0.892, 6.559, 15.899], ["Ti", 2.675, 3.858, 16.601], ["Si", 0.892, 1.94, 17.106], ["Si", 2.675, 6.408, 17.756], ["Si", 0.892, 4.891, 18.154], ["Si", 2.675, 2.373, 18.827], ["Ti", 0.892, 0.449, 19.318], ["Ti", 2.675, 4.747, 20.004], ["Si", 0.892, 2.831, 20.525], ["Si", 2.675, 0.244, 21.181], ["Si", 0.892, 5.7, 21.623], ["Si", 2.675, 3.252, 22.295], ["Ti", 0.892, 1.309, 22.662], ["Ti", 2.675, 5.661, 23.45], ["Si", 0.892, 3.641, 23.941], ["Si", 2.675, 1.427, 24.72], ["Si", 0.892, -0.05, 25.019]]}, "run_times": ["r²SCAN relaxation of a bulk crystal, in VASP, 4 runs (2 to 6 atoms): 14 to 441 s each on 16 vCPUs (AMD EPYC, Intel Xeon).", "r²SCAN bands of a bulk crystal, in VASP (6 atoms): 3,177 s on 32 vCPUs (Intel Xeon).", "PBEsol relaxation of a bulk crystal, in VASP, 4 runs (2 to 6 atoms): 5 to 194 s each on 16 vCPUs (AMD EPYC, Intel Xeon).", "PBEsol bands of a bulk crystal, in VASP (6 atoms): 1,319 s on 32 vCPUs (Intel Xeon).", "RPBE relaxation of a bulk crystal, in VASP, 4 runs (2 to 6 atoms): 10 to 260 s each on 16 vCPUs (AMD EPYC, Intel Xeon).", "RPBE bands of a bulk crystal, in VASP (6 atoms): 2,417 s on 32 vCPUs (AMD EPYC).", "PBEsol relaxation of a film, in VASP, 2 runs (32 atoms): 1,588 to 1,729 s each on 32 vCPUs (AMD EPYC, Intel Xeon).", "r²SCAN relaxation of a film, in VASP (32 atoms): 1,809 s on 32 vCPUs (AMD EPYC).", "r²SCAN single point of a film, in VASP, 2 runs (32 atoms): 1,377 to 1,565 s each on 32 vCPUs (AMD EPYC).", "r²SCAN bands of a film, in VASP (32 atoms): 2,390 s on 32 vCPUs (AMD EPYC).", "r²SCAN single point of a bulk crystal, in VASP, 2 runs (2 to 6 atoms): 27 to 553 s each on 16 vCPUs (AMD EPYC).", "PBEsol bands of a film, in VASP (32 atoms): 1,920 s on 32 vCPUs (AMD EPYC).", "PBEsol single point of a bulk crystal, in VASP, 2 runs (2 to 6 atoms): 9 to 189 s each on 16 vCPUs (AMD EPYC, Intel Xeon).", "RPBE bands of a film, in VASP (32 atoms): 1,693 s on 32 vCPUs (AMD EPYC).", "RPBE single point of a bulk crystal, in VASP, 2 runs (2 to 6 atoms): 9 to 245 s each on 16 vCPUs (AMD EPYC, Intel Xeon)."]}